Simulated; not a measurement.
{"formula": "Fe8Pt", "space_group": "I4/mmm", "property": "surface energy and work function", "of": {"face": "(1 1 0)", "terminations": ["3 Fe, with 3 Fe at 1.99 Å beneath it as cut", "Fe2Pt, with 3 Fe at 2.08 Å beneath it as cut"]}, "method": {"name": "r²SCAN on a slab", "program": "dft", "known_error": "In our r²SCAN tests on four faces of Fe and Ni, work functions were 0.25 to 1.0 eV too low, and Fe's mean surface energy matched measurement; other magnets' are untested."}, "notes": ["The slab was started in the crystal's magnetic order, and no other was tried at the face.", "The surface stress is rough: in our test on one face of a metal, it went from 0.8 to 1.9 N/m with the mesh and the thickness.", "The moments are sizes, for each element's outermost atoms, however deep those lie. Each is within a sphere whose radius is about 0.4 of its atom's shortest bond, so a change in that bond at the face changes the value by that alone.", "The cut breaks 33.6 Fe–Fe (2.53 to 2.86 Å) and 22.4 Fe–Pt (2.57 to 2.92 Å) bonds per nm², for the two new faces together.", "The slab's two sides differ, so its energy and stress are their means, and any pair of numbers is in the order of the terminations.", "The slab is bare and stoichiometric. A learned potential (PET-OMat) chose its cut and starting positions, from which r²SCAN relaxed it, with its middle held. A reconstruction may have been missed, and no other thickness was tried.", "The values leave out spin–orbit coupling.", "The remaining notes are on the crystal's structure and ground state.", "r²SCAN puts the magnetic metals Cr, Fe and Co too low in energy beside many of their compounds, so one that has been made can seem unstable, most of all where that element is among its competing phases.", "r²SCAN can give a metal moments that are too large, or that the real one lacks, and can choose the wrong order."], "caution": "The crystal's structure or ground state is in some doubt; see the notes after the results.", "structure": {"cell": {"a": 8.713, "c": 2.902}, "sites": [["Fe", "8h", 0.3283, 0.3283, 0], ["Fe", "8i", 0.3356, 0, 0], ["Pt", "2a", 0, 0, 0]], "relaxed_in": "r²SCAN", "starting_structure": "a calculated one from the Alexandria database", "slab": {"atoms": 18, "thickness_A": 12.3, "surface_cell": {"a": 2.9, "b": 6.33, "gamma": 76.7}}}, "values": {"mean_surface_energy_J_per_m2": 2.3, "work_function_eV": [4.78, 4.95], "mean_tensile_surface_stress_averaged_over_directions_N_per_m": 1.9, "outer_atoms_move_out_from_slab_middle_A": [{"Fe": {"least": -0.09, "greatest": 0.04}}, {"Fe": -0.02, "Pt": 0.0}], "moment_within_spheres_of_topmost_atoms_μB": [{"Fe": 2.95, "Pt": 0.54}, {"Fe": 3.07, "Pt": 0.45}], "their_moment_within_spheres_in_the_crystal_μB": [{"Fe": 2.86, "Pt": 0.55}, {"Fe": 2.91, "Pt": 0.55}]}, "ground_state": {"method": "r²SCAN", "program": "dft", "energy_above_hull_meV_per_atom": 11, "magnetic_order": "ferromagnetic"}, "notes_on_the_results": {"notes": ["The remaining notes are on the crystal's structure and ground state.", "The crystal lies 11 meV per atom above another structure of this formula, one from our own calculations in space group R-3."]}, "run_times": {"this_property": ["The learned potential PET-OMat, first guess at the structure, which DFT may not use (9 atoms): 8 s on 4 vCPUs (Intel Xeon).", "The learned potential PET-OMat, screening and relaxations of candidate slabs, 3 runs (at most 96 atoms): from 74 s (1 face) to 2.8 min (11 faces) on 16 vCPUs (AMD EPYC), summing to 5.4 min.", "r²SCAN relaxation in a fixed cell (18 atoms, 78 k-points, spin-polarised, cell with vacuum, 5 steps): 5.5 min on 4 vCPUs (Intel Xeon 6975P-C).", "r²SCAN relaxation in a fixed cell (27 atoms, 65 k-points, spin-polarised, cell with vacuum, 5 steps): 57 s on 16 vCPUs (AMD EPYC).", "r²SCAN relaxation in a fixed cell (36 atoms, 39 k-points, spin-polarised, cell with vacuum, 5 steps): 8 s on one H100 GPU.", "r²SCAN single point, 4 runs (spin-polarised): from 4.4 min (9 atoms, 1,824 k-points) to 19 min (18 atoms, 171 k-points, cell with vacuum) on 4 vCPUs, summing to 37 min.", "r²SCAN single point, 2 runs (spin-polarised): 75 s (27 atoms, 133 k-points, cell with vacuum) and 76 s (9 atoms, 1,995 k-points) on 16 vCPUs (AMD EPYC).", "Together these used 5.2 vCPU-hours and 8 s of an H100.", "These runs were for 3 cuts of its faces together."]}}